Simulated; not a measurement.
{"formula": "TiPd2Cu", "space_group": "Pmmn", "property": "orbital make-up of the electronic states", "method": {"name": "r²SCAN, with Löwdin's projections of the states", "program": "our DFT code", "known_error": "In our tests on 61 crystals, our DFT code and VASP agreed within 0.05 eV on a centre and 1 point on a share nine times in ten, but another choice of orbitals often changes a share by 10 to 60% of itself, and typically moves a centre by 0.1 eV, or by 0.3 for an early metal's d and 0.7 for a metal's p."}, "notes": ["Our DFT code projects the states on free atoms' orbitals, made orthogonal by Löwdin's method, and our own script averages over energy, so counts and shares are approximate.", "A shell's centre is the mean energy of the middle 80% of its filled states, over all its element's atoms, and its marks are the means around their 10% and 90% points. Its count includes its share of the bonds, so a formally empty shell has one too.", "Energies are from the Fermi level, and states are counted down to −12 eV, or −17 for Ti 3d. A shell may have gaps between its marks, so its centre is a mean and needn't be a level. Weight in a distant band can pull a mark far out, and the centre too.", "Densities of states are of both spins, and are converged to about 5%, except beside narrow peaks and in dips. Those at the Fermi level are averaged over about 0.1 eV, so beside a steep edge they take in its tail.", "The rest of the states lies in shells that aren't named, such as most elements' outer s, or in no orbital, as between the atoms. Most metals' empty p shells aren't projected on, so their neighbours' counts and shares take in part of that weight."], "caution": "The crystal's structure or ground state is in some doubt; see the notes after the results.", "values": {"filled_shells": {"Ti 3d": {"electrons_per_atom": 2.8, "centre_eV": -2.34, "lower_mark_eV": -5.1, "upper_mark_eV": -0.2}, "Pd 4d": {"electrons_per_atom": 9.3, "centre_eV": -3.61, "lower_mark_eV": -5.2, "upper_mark_eV": -1.8}, "Cu 3d": {"electrons_per_atom": 9.7, "centre_eV": -2.92, "lower_mark_eV": -4.5, "upper_mark_eV": -1.8}}, "states_at_the_fermi_level_per_eV_per_atom": 0.49, "mean_states_per_eV_per_atom_in_ranges_from_the_fermi_level": {"−1.5 to 0 eV": 0.58, "−0.3 to 0 eV": 0.57, "0 to 0.3 eV": 0.46, "0 to 1.5 eV": 0.77}, "shares_at_the_fermi_level_percent": {"Ti 3d": 53, "Pd 4d": 15, "Cu 3d": 5, "the rest": 26}, "states_at_the_fermi_level_per_eV_per_atom_of_its_element": {"Ti 3d": 1.04, "Pd 4d": 0.14, "Cu 3d": 0.1}}, "structure": {"origin_choice": 2, "cell": {"a": 4.44, "b": 5.463, "c": 4.654}, "sites": [["Ti", "2a", 0.25, 0.25, 0.1619], ["Pd", "4e", 0.25, -0.0001, 0.6823], ["Cu", "2b", 0.25, 0.75, 0.1812]], "relaxed_in": "r²SCAN", "starting_structure": "a calculated one from the Alexandria database"}, "ground_state": {"method": "r²SCAN", "program": "our DFT code", "energy_above_hull_meV_per_atom": 15, "magnetic_order": "none"}, "notes_on_the_results": {"notes": ["Within 1.5 eV of the Fermi level the density of states, per eV and atom and averaged over about 0.1 eV, is highest (1.83) at the upper end of that range. Within 1.5 eV of the Fermi level it is lowest (0.40) at −0.70 eV.", "The remaining notes are on the crystal's structure and ground state.", "The crystal lies 15 meV per atom above another structure of this formula, one from Alexandria in space group I4/mmm."]}, "run_times": {"this_property": ["Our DFT code, r²SCAN single point with density of states (8 atoms, 448 k-points, 2,520-point k-mesh for the density of states): 26 s on 16 vCPUs (AMD EPYC)."]}}